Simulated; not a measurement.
{"formula": "Zr2V3Ir", "space_group": "R-3m", "property": "relaxed structure and formation energy", "method": {"name": "r²SCAN", "program": "dft", "known_error": "On alloys and other crystals with few anions or none in our tests, it missed measured formation enthalpies by 0.05 eV per atom and volumes by 1.5% on average. Its competing phases and elements may have used any of our builds. Put on one zero, their energies agreed within 0.13 meV per atom in nine of ten, but about one magnetic run in fifty ended in another state."}, "notes": ["A learned potential took the relaxation's first steps, and DFT finished it. No distortion of lower symmetry was looked for, except any that an order of spins or orbitals brings, so the crystal may be unstable against one.", "The values with spin–orbit coupling rest on a further run, with no atom moved. All the others leave it out.", "The hull is built from a list of measured and predicted phases of these elements, in the same method. Most of those were relaxed by a learned potential and then loosely by DFT, which in a few left the potential's cell as it was.", "In our tests the cohesive energies of 22 transition metals missed by 0.4 eV per atom on average, and a compound carries its elements' errors in proportion.", "The states at the Fermi level are averaged over about 0.1 eV.", "The formation energy is relative to ω-Zr (lower in r²SCAN than its usual form), bcc V and fcc Ir.", "Our list of phases has no other structure of this formula, so none was compared."], "structure": {"cell": {"a": 5.184, "c": 12.767}, "sites": [["Zr", "6c", 0, 0, 0.3746], ["V", "9d", 0.5, 0, 0.5], ["Ir", "3a", 0, 0, 0]], "relaxed_in": "r²SCAN", "before_relaxation": {"source": "a calculated one from the Alexandria database", "space_group": "R-3m", "cell": {"a": 5.196, "c": 12.857}, "sites": [["Zr", "6c", 0, 0, 0.3746], ["V", "9d", 0.5, 0, 0.5], ["Ir", "3a", 0, 0, 0]]}}, "values": {"formation_energy_eV_per_atom": -0.476, "energy_above_hull_meV_per_atom": 0, "cohesive_energy_eV_per_atom": 5.9, "band_gap_eV": 0.0, "states_at_fermi_level_per_eV_per_atom": 0.43, "unenhanced_sommerfeld_coefficient_mJ_per_K2_per_mol_of_atoms": 1.01, "density_g_per_cm3": 8.84, "volume_Å3_per_atom": 16.51, "magnetic_order": "none", "formation_energy_with_spin_orbit_eV_per_atom": -0.481, "band_gap_with_spin_orbit_eV": 0.0, "states_at_fermi_level_with_spin_orbit_per_eV_per_atom": 0.45, "dimensions_of_bonding": 3, "is_polar": false, "nearest_neighbours_Å": {"V–V": 2.59, "V–Ir": 2.6, "Zr–Ir": 3.04}, "neighbours": {"Zr": "3 Ir at 3.04 Å, 9 V at 3.05 Å and 4 Zr (3 at 3.17 and 1 at 3.20 Å)", "V": "4 V at 2.59 Å, 2 Ir at 2.60 Å and 6 Zr at 3.05 Å [icosahedron]", "Ir": "6 V at 2.60 Å and 6 Zr at 3.04 Å [icosahedron]"}, "lowest_mixture_of_other_formulas": [{"formula": "V7Ir", "space_group": "I4/mmm", "share_of_atoms": 0.571, "formation_energy_eV_per_atom": -0.31, "structure_is_from": "Alexandria"}, {"formula": "Zr2Ir", "space_group": "Pnma", "share_of_atoms": 0.286, "formation_energy_eV_per_atom": -0.765, "structure_is_from": "Alexandria"}, {"formula": "Zr", "share_of_atoms": 0.143}], "energy_above_that_mixture_meV_per_atom": -80}, "notes_on_the_results": {"notes": ["The relaxed crystal is itself among the listed phases, one from Alexandria.", "No lower state came from starting with parallel or opposed spins."]}, "run_times": {"relaxation_and_ground_state": ["The learned potential PET-OMat, first guess at the structure, which DFT may not use (6 atoms): 10 s on 4 vCPUs (AMD EPYC).", "r²SCAN single point, 9 runs: from 4 s (6 atoms, 7×7×7 k-mesh, light settings) to 12 s (12 atoms, 200 k-points, spin-polarised, light settings) on 4 vCPUs (AMD EPYC), summing to 61 s.", "r²SCAN single point, 3 runs (12 atoms, spin-polarised, light settings): from 15 s (200 k-points) to 24 s (216 k-points) on 16 vCPUs (AMD EPYC), summing to 61 s.", "r²SCAN relaxation (6 atoms, 7×7×7 k-mesh, 6 steps): 11 s on 4 vCPUs (AMD EPYC).", "r²SCAN single point with band energies (6 atoms, 432 k-points, bands at 247 k-points): 7 s on 4 vCPUs (AMD EPYC).", "r²SCAN single point with density of states (6 atoms, 6×6×6 k-mesh, 12×12×12 k-mesh for the density of states): 6 s on 4 vCPUs (AMD EPYC).", "r²SCAN+SOC single point with density of states (6 atoms, 6×6×6 k-mesh, 12×12×12 k-mesh for the density of states): 12 s on 16 vCPUs (AMD EPYC).", "Together these used 26 vCPU-minutes."]}}